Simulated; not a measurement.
{"material": "amorphous Zn₅₄Mg₂₇Al₁₉ oxide", "nominal_atomic_percent": {"Al": 9.07, "Mg": 12.89, "O": 52.27, "Zn": 25.78}, "how_its_cells_were_made": "The learned potential PET-MAD-S 1.6 cooled 6 melts of about 100 atoms (starting temperature 3100 to 3800 K) at 68 to 83 K/ps, with its pressure corrected to DFT's, to 45% of their starting temperature, and then to 300 K in a few ps. VASP, in r²SCAN+rVV10 without spin, then relaxed each glass's atoms and volume at 0 K. Springs kept the hot anions from pairing. So fast a quench leaves more disorder than a real glass has, and the composition may really crystallise or unmix.", "cell": "Number 6 of 6. One cell's values scatter about the glass's.", "atoms_in_the_cell": {"Al": 8, "Mg": 13, "O": 50, "Zn": 25}, "structure": {"method": "A learned potential's quench, last relaxed in r²SCAN+rVV10 by our DFT code.", "cubic_cell_side_angstrom": 10.403, "positions_angstrom": {"Al": [[7.62, 4.07, 3.89], [3.63, 8.83, 8.3], [0.88, 7.38, 7.19], [10.02, 5.22, 8.98], [0.39, 1.73, 1.84], [8.95, 2.39, 8.73], [10.31, 8.24, 1.78], [3.38, 4.58, 3.52]], "Mg": [[3.29, 2.52, 1.0], [1.26, 7.08, 4.08], [6.33, 9.22, 5.46], [3.35, 7.32, 2.23], [2.77, 10.25, 3.28], [1.72, 2.99, 9.14], [1.01, 5.11, 1.33], [8.56, 9.78, 0.22], [5.61, 7.71, 10.15], [8.25, 7.51, 7.88], [1.11, 0.26, 9.53], [1.29, 7.87, 10.01], [7.55, 4.65, 6.84]], "O": [[3.28, 3.8, 5.06], [7.11, 3.72, 2.25], [4.18, 6.38, 5.75], [9.5, 0.73, 8.95], [4.93, 2.78, 10.14], [3.84, 0.73, 1.86], [8.23, 2.8, 7.16], [0.99, 6.31, 5.83], [9.61, 5.44, 0.3], [10.32, 3.51, 8.81], [6.51, 4.72, 5.08], [1.42, 1.74, 0.41], [2.75, 8.35, 3.78], [6.17, 0.34, 3.93], [1.78, 5.28, 3.21], [4.56, 9.38, 6.7], [10.27, 8.38, 3.57], [4.46, 5.87, 2.94], [0.99, 6.37, 8.73], [0.06, 9.22, 0.33], [2.53, 9.27, 9.67], [10.33, 3.44, 2.07], [2.28, 8.4, 7.19], [5.16, 2.12, 6.74], [8.68, 5.66, 8.01], [10.33, 0.58, 5.68], [6.96, 0.17, 1.18], [5.04, 9.58, 9.26], [8.59, 7.85, 1.7], [2.58, 1.35, 8.23], [8.03, 2.45, 4.47], [9.39, 0.67, 2.15], [7.48, 10.33, 6.68], [6.27, 5.8, 0.27], [7.53, 8.28, 9.56], [6.68, 7.73, 6.83], [8.87, 5.35, 3.86], [9.9, 8.36, 7.48], [1.35, 7.18, 1.46], [4.18, 3.3, 2.57], [6.68, 7.98, 3.93], [1.3, 1.11, 3.21], [7.77, 2.88, 9.97], [4.76, 8.34, 1.4], [2.89, 4.13, 7.89], [5.82, 4.73, 7.75], [4.12, 7.11, 8.9], [0.66, 3.4, 5.44], [3.41, 0.89, 4.78], [2.43, 4.34, 0.21]], "Zn": [[5.26, 6.56, 7.36], [6.9, 1.68, 6.09], [9.43, 10.17, 7.15], [5.63, 6.46, 4.48], [4.19, 2.61, 8.35], [4.84, 4.02, 6.15], [3.66, 0.74, 6.67], [6.07, 9.27, 2.48], [1.93, 2.08, 4.88], [6.3, 4.23, 9.51], [5.52, 4.72, 1.74], [0.14, 4.35, 3.88], [8.67, 3.83, 1.08], [10.21, 10.32, 3.93], [4.74, 1.62, 3.49], [1.99, 4.72, 6.28], [8.42, 7.23, 3.56], [8.05, 6.66, 0.32], [6.47, 9.49, 8.06], [7.69, 1.14, 2.94], [3.41, 8.16, 5.6], [6.25, 1.6, 0.3], [3.06, 5.53, 9.21], [9.54, 2.31, 5.79], [3.97, 9.92, 0.45]]}}, "density": {"method": "The volume that VASP's r²SCAN+rVV10 gave after the learned potential's quench.", "known_error": "It was 4% from the measured density (root mean square) in 45 oxide glasses and dense films.", "g_per_cm3": 4.38}, "thermal_conductivity": {"method": "Calculated by the harmonic theory of Allen and Feldman, in r²SCAN+rVV10 without spin, by our plane-wave PAW DFT code. That relaxed the cell's atoms again at its volume, to 0.003 eV/Å, and found its force constants by perturbation theory, at 500 eV and Γ. They were interpolated to 4×4×4 wavevectors, with the long-ranged forces of the Born charges. A mode's diffusivity sums its couplings to the others by the heat flux, and we gave that sum's delta function a Gaussian's standard deviation of 1.2 meV, which is four spacings of the lower half of the modes. The modes have Bose–Einstein statistics, and the structure is frozen at every temperature. Anharmonicity, the long free paths of sound waves, any electrons' heat and a film's interfaces are left out.", "known_error": "It usually reads low, and it failed its check on films. For about 55 bulk oxide glasses at room temperature, it gave a median 0.8 of the measured value, and 0.65 to 1.1 for eight in ten. About a quarter of those were measured as diffusivities, which we multiplied by our own heat capacities. For 19 oxide and nitride films the median was 0.8 too, but that range was 0.5 to 1.6, and it predicted the changes between one laboratory's films no better than assuming none. In–Zn and In–Ga–Zn oxides read 0.45 to 0.75, and no oxide of Hf or Zr could be checked. Other temperatures are nearly unchecked, and the cold values can be much lower still, as Si₃N₄'s was at 100 K.", "at_300_k_w_per_m_k": 0.871, "along_x_y_and_z_at_300_k_w_per_m_k": [0.838, 0.893, 0.883], "by_temperature_w_per_m_k": {"100 K": 0.448, "150 K": 0.616, "200 K": 0.734, "250 K": 0.815, "300 K": 0.871, "400 K": 0.94, "500 K": 0.977, "600 K": 0.999}}, "dielectric_response": {"method": "Perturbation theory in r²SCAN+rVV10 by our DFT code, on a shifted 2×2×2 mesh, with the ions' part from the harmonic modes at Γ. One soft mode can dominate that part in a cell.", "known_error": "These weren't themselves checked against measurements. In 356 oxide cells both constants were a median 2% above those of a method in VASP, whose static constant erred by about 25% against measured oxides. That one was 1.6 to 1.8 times too high for five of nine films with much La or Zr, and only 0.4 to 0.6 of the four highest measured constants, those of Nb₂O₅, SrTa₂O₆, LaLuO₃ and a bismuth borate.", "electronic_dielectric_constant": 3.49, "static_dielectric_constant": 10.9, "mean_born_charges_e": {"Al": 2.58, "Mg": 2.01, "O": -1.93, "Zn": 2.0}}, "run_times": ["r²SCAN+rVV10 relaxation, perturbation theory with a field and Allen–Feldman sums in our DFT code (96 atoms): 416 s on 16 vCPUs (AMD EPYC)."]}